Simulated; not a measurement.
{"formula": "K2NaLaBr6", "space_group": "P2_1/c", "property": "effective masses", "method": {"name": "r²SCAN+rVV10 without spin–orbit coupling or phonons, as the bare bands' conductivity masses, averaged over each edge's carriers at 300 K", "program": "The DFT code and BoltzTraP2 26.3.1"}, "notes": ["A carrier's mass is the harmonic mean over directions.", "The distance to the next band is the least at one k-point, among the states within 0.1 eV of the edge.", "A density-of-states mass gives the effective density of states at 300 K, and can lie under the conductivity mass where a band isn't parabolic.", "Values are capped at 50 mₑ. A heavier mass is only rough, and the interpolation's noise can make it far too light.", "Coordinates of k are in the reciprocal axes of the conventional cell.", "The remaining notes are on the crystal's structure and ground state.", "The gap of a halide in r²SCAN+rVV10 is typically 25 to 35% too narrow, by our tests."], "caution": "Some of these results are doubtful; see the notes after them.", "values": {"electron_mass_mₑ": "over 50", "electron_masses_by_direction_mₑ": {"at 4° from a": "over 50", "at 4° from the normal to the ab plane": "over 50", "along b": "over 50"}, "electron_density_of_states_mass_mₑ": 40, "effective_density_of_conduction_states_at_300_K_per_cm3": 6.3e+21, "conduction_bottom_at": "zone-boundary point k = (0.5, 0, 0)", "distance_to_the_next_conduction_band_eV": 0.0, "hole_mass_mₑ": 7.6, "hole_masses_by_direction_mₑ": {"at 13° from the normal to the ab plane": 3.6, "along b": 14, "at 13° from a": 24}, "hole_density_of_states_mass_mₑ": 9.7, "effective_density_of_valence_states_at_300_K_per_cm3": 7.6e+20, "valence_top_at": "Γ", "distance_to_the_next_valence_band_eV": 0.0}, "structure": {"cell": {"a": 7.494, "b": 8.16, "c": 13.121, "beta": 123.16}, "sites": [["K", "4e", 0.2098, 0.0907, 0.7459], ["Na", "2a", 0, 0, 0], ["La", "2d", 0.5, 0, 0.5], ["Br", "4e", 0.1213, 0.1888, 0.4408], ["Br", "4e", 0.2586, 0.6925, 0.4385], ["Br", "4e", 0.3721, 0.0375, 0.2468]], "relaxed_in": "r²SCAN+rVV10", "starting_structure": "a calculated one from the Alexandria database"}, "ground_state": {"method": "r²SCAN+rVV10", "program": "dft", "energy_above_hull_meV_per_atom": 43, "magnetic_order": "none"}, "notes_on_the_results": {"notes": ["The conduction band comes within 0.02 eV of its bottom at Γ too.", "Electrons, whose edge lies at the zone-boundary point k = (0.5, 0, 0): 880 mₑ at 4° from a, 2000 at 4° from the normal to the ab plane and 2500 along b, with a harmonic mean of 1500. Their band comes within 0.02 eV of that edge at Γ, where the gap counts as direct. Their density-of-states mass, with all bands and valleys, is 39.9 mₑ. Two bands meet at the edge, to within 5 meV."], "on_the_method": {"known_error": "We have no test on bands as narrow as its electrons' and holes', whose masses depend strongly on the functional, and whose real carriers often hop as small polarons."}}, "run_times": {"this_property": ["r²SCAN+rVV10 single point with band energies, 6 runs (20 atoms, 18 k-points): from 15 s (bands at 32 k-points) to 84 s (bands at 320 k-points) on 16 vCPUs (Intel Xeon), summing to 4.3 min.", "r²SCAN+rVV10 single point with band energies (20 atoms, 18 k-points, bands at 1 k-point): 14 s on 4 vCPUs (Intel Xeon).", "BoltzTraP2, band interpolation and Boltzmann transport (20 atoms, 30 bands, 437 irreducible k-points): 20 s on 4 vCPUs (Intel Xeon).", "Together these used 71 vCPU-minutes."]}}